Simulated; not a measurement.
{"formula": "CsCaH2F", "space_group": "P4/mmm", "property": "refractive index and optical absorption", "method": {"name": "r²SCAN by independent particles, moved to HSE06's gap, without excitons, local fields, phonons or spin–orbit coupling", "program": "dft", "known_error": "In our tests on 54 crystals with direct gaps over 1.2 eV, it missed the refractive index measured below the gap by 3% on average, while Abbe numbers were about a quarter too high, and absorption near the edge was often only half the measured."}, "notes": ["The onsets rest on HSE06's gap, which is too narrow in such halides, and leave out excitons, which lower a real edge and so take back part of that error. In our tests on five, that gap lay from 1.5 eV under the measured edge of absorption to 0.3 above it.", "The remaining notes are on the crystal's structure and ground state.", "The gap in r²SCAN is typically 20 to 30% too narrow, by our tests."], "structure": {"cell": {"a": 4.587, "c": 4.519}, "sites": [["Cs", "1a", 0, 0, 0], ["Ca", "1d", 0.5, 0.5, 0.5], ["H", "2e", 0, 0.5, 0.5], ["F", "1c", 0.5, 0.5, 0]], "relaxed_in": "r²SCAN", "starting_structure": "a calculated one from the Alexandria database"}, "values": {"refractive_index_at_long_wavelengths": 1.68, "electronic_permittivity": 2.82, "refractive_index_at_589_nm": 1.71, "refractive_index_at_589_nm_by_polarisation": {"across c": 1.72, "along c": 1.71}, "birefringence_at_long_wavelengths": 0.005, "birefringence_at_589_nm": 0.007, "abbe_number": 29, "onset_of_direct_absorption_at_1_per_μm_eV": 4.24, "onset_above_band_gap_eV": 0.04, "onset_of_direct_absorption_at_10_per_μm_eV": 5.62, "direct_absorption_at_589_nm_per_μm": 0, "efficiency_of_an_ideal_solar_cell_0.5_μm_thick_by_direct_absorption_percent": 0.0}, "ground_state": {"method": "r²SCAN", "program": "dft", "energy_above_hull_meV_per_atom": 6, "magnetic_order": "none"}, "notes_on_the_results": {"notes": ["Every transition is moved up by 0.66 eV, which makes the least direct gap 4.20 eV, as in HSE06. That is also its band gap.", "The transition across r²SCAN's least direct gap, at M, is allowed: its Kane energy 2|p|²/m is 2.53 eV, as a mean over polarisations (3.8 across c and 0.00 along c). That is summed over the 2 transitions within about 0.03 eV of the lowest.", "Some polarisation reaches 1 per μm at 4.22 eV, and at 4.96 eV all of them do, a spread of 0.74 eV. By axis, it is first reached at 4.22 eV across c and 4.96 eV along c.", "Up to 11 eV, the mean ε₂, smoothed by 0.1 eV, has peaks of 3.5 at 7.2 eV and 2.1 at 10.4 eV."]}, "run_times": {"this_property": ["HSE06 single point with band energies (5 atoms, 54 k-points, bands at 2 k-points): 11 s on 16 vCPUs (Intel Xeon).", "r²SCAN single point with independent-particle optics (5 atoms, 180 k-points, 45-point k-mesh for the optics, 39 bands, k·p interpolation between the k-points): 37 s on 4 vCPUs (Intel Xeon).", "r²SCAN single point with independent-particle optics (5 atoms, 180 k-points, 1 k-point for the optics, 16 empty bands): 9 s on 4 vCPUs (Intel Xeon).", "Together these used 6.0 vCPU-minutes."]}}